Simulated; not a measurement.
{"formula": "Rh5Sn", "space_group": "Cmmm", "property": "plasma frequency and Fermi velocity", "method": {"name": "r²SCAN", "program": "The DFT code and BoltzTraP2 26.3.1", "known_error": "In our tests on 28 metals, its plasma frequencies missed the measured ones by 13% in the median and were mostly too high, most of all in the magnets Fe and FeSn, at 1.7 and 2.6 times the measured."}, "notes": ["BoltzTraP2 interpolated the bands from 961 irreducible k-points. The sums over the Fermi surface are at 300 K, without spin–orbit coupling. The plasma frequency is Drude's, unscreened. All electrons are taken to have one mean free path λ, which isn't calculated. Correlations that make electrons heavier are left out."], "values": {"plasma_frequency_eV": 4.42, "rms_fermi_velocity_1e5_m_per_s": 3.09, "resistivity_times_mean_free_path_1e-16_ohm_m2": 8.52, "lowest_plasma_frequency_eV": 3.37, "highest_plasma_frequency_eV": 4.94, "resistivity_times_mean_free_path_along_best_axis_1e-16_ohm_m2": 6.98, "resistivity_times_mean_free_path_along_worst_axis_1e-16_ohm_m2": 13.4}, "structure": {"cell": {"a": 3.874, "b": 11.639, "c": 3.894}, "sites": [["Rh", "2a", 0, 0, 0], ["Rh", "4i", 0, 0.328, 0], ["Rh", "4j", 0, 0.1698, 0.5], ["Sn", "2c", 0.5, 0, 0.5]], "relaxed_in": "r²SCAN", "starting_structure": "a calculated one from the Alexandria database"}, "ground_state": {"method": "r²SCAN", "program": "dft", "energy_above_hull_meV_per_atom": 36, "magnetic_order": "none"}, "notes_on_the_results": {"notes": ["The plasma frequency is 4.94 eV along a, 4.78 along c and 3.37 along b, with a root mean square of 4.42.", "The resistivity times λ is 6.98 × 10⁻¹⁶ Ω m² along a, 7.47 along c and 13.4 along b, with a harmonic mean of 8.52."]}, "run_times": {"this_property": ["r²SCAN single point with band energies, 3 runs (6 atoms, 480 k-points): from 14 s (bands at 149 k-points) to 16 s (bands at 320 k-points) on 4 vCPUs (AMD EPYC), summing to 45 s.", "r²SCAN single point with band energies, 2 runs (6 atoms, 480 k-points): 7 s (bands at 375 k-points) and 11 s (bands at 961 k-points) on 16 vCPUs (AMD EPYC).", "BoltzTraP2, band interpolation and Boltzmann transport, 3 runs (6 atoms, 7 bands): from 4 s (149 irreducible k-points) to 8 s (961 irreducible k-points) on 4 vCPUs (AMD EPYC), summing to 17 s.", "Together these used 8.9 vCPU-minutes."]}}